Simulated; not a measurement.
{"formula": "RhSn", "space_group": "P2_13", "property": "phonon spectrum", "method": {"name": "harmonic phonons by finite displacements in r²SCAN", "program": "The DFT code for the forces and phonopy 4.13 for the interpolation, with our own scripts for the force constants and sums", "known_error": "In our tests on crystals that r²SCAN makes metals without moments, the entropy at 298 K was typically 2% from the measured one and at worst 13% too low (13 crystals), the highest optical frequency at Γ, without any longitudinal shift, typically 4% and at worst 14% (14), and the zone's boundary wasn't tested."}, "notes": ["The force constants are from frozen waves at 4 distinct wavevectors, on a superlattice that is at least 10 Å across.", "The electrons are smeared by 0.15 eV, which weakens any anomaly that comes from the Fermi surface.", "The sums over the modes are given whether or not the crystal survives to each temperature, and leave out anharmonicity, thermal expansion and the electrons' part.", "The k-points can move a metal's low modes far: in our tests a denser mesh raised one by half in one metal, and made a large imaginary one real in another.", "An instability that the Fermi surface causes between the calculated wavevectors could be missed, as could a weak one to a uniform strain.", "The Debye temperature is that of a Debye spectrum with the same mean frequency, and can lie far from the usual one, which rests on the sound waves.", "The dispersion's lines are in the reciprocal axes of the conventional cell, and run from Γ up to the wave that doubles the primitive cell. A point with * is interpolated, which is least sure for the lowest branches, and can make a real mode imaginary.", "The values leave out spin–orbit coupling.", "The remaining notes are on the crystal's structure and ground state.", "A real form can lie above another if it is made at high pressure or temperature. DFT can also misrank two forms, as r²SCAN puts rutile above anatase, and hcp Co above bcc."], "caution": "The crystal's structure or ground state is in some doubt; see the notes after the results.", "structure": {"cell": {"a": 5.154}, "sites": [["Rh", "4a", 0.1054, 0.1054, 0.1054], ["Sn", "4a", 0.4101, 0.4101, 0.4101]], "relaxed_in": "r²SCAN", "starting_structure": "a measured one from the Crystallography Open Database"}, "values": {"has_imaginary_modes": false, "highest_frequency_cm-1": 215, "optical_frequencies_at_gamma_cm-1": [101, 103, 103, 115, 115, 115, 131, 131, 131, 150, 164, 164, 164, 170, 170, 176, 176, 176, 209, 209, 209], "frequencies_at_zone_boundary_cm-1": {"X": [72, 72, 74, 74, 100, 100, 112, 112, 131, 131, 134, 134, 136, 136, 155, 155, 172, 172, 189, 189, 192, 192, 215, 215], "M": [85, 85, 89, 89, 93, 93, 103, 103, 118, 118, 134, 134, 155, 155, 156, 156, 164, 164, 187, 187, 203, 203, 206, 206], "R": [87, 87, 87, 87, 103, 103, 103, 103, 131, 131, 131, 131, 139, 139, 139, 139, 181, 181, 181, 181, 204, 204, 204, 204]}, "dispersion_cm-1": {"(ζ, 0, 0)": {"ζ = 0": [0, 0, 0, 101, 103, 103, 115, 115, 115, 131, 131, 131, 150, 164, 164, 164, 170, 170, 176, 176, 176, 209, 209, 209], "ζ = 1/8*": [18, 21, 37, 100, 103, 105, 111, 113, 115, 127, 127, 136, 149, 163, 163, 165, 167, 173, 175, 179, 179, 207, 210, 210], "ζ = 1/4*": [37, 40, 70, 97, 99, 104, 106, 115, 116, 122, 127, 138, 145, 160, 160, 166, 167, 169, 179, 184, 185, 203, 212, 212], "ζ = 3/8*": [55, 58, 86, 87, 95, 102, 109, 113, 119, 125, 129, 136, 139, 153, 156, 158, 170, 172, 184, 188, 190, 198, 214, 214], "ζ = 1/2": [72, 72, 74, 74, 100, 100, 112, 112, 131, 131, 134, 134, 136, 136, 155, 155, 172, 172, 189, 189, 192, 192, 215, 215]}, "(ζ, ζ, 0)": {"ζ = 0": [0, 0, 0, 101, 103, 103, 115, 115, 115, 131, 131, 131, 150, 164, 164, 164, 170, 170, 176, 176, 176, 209, 209, 209], "ζ = 1/8*": [24, 28, 52, 100, 103, 105, 109, 112, 115, 123, 128, 135, 149, 158, 163, 165, 169, 173, 176, 180, 181, 206, 209, 211], "ζ = 1/4*": [48, 53, 92, 96, 100, 101, 106, 113, 118, 120, 124, 132, 144, 153, 162, 163, 167, 177, 179, 184, 188, 204, 210, 213], "ζ = 3/8*": [69, 76, 87, 93, 94, 99, 107, 109, 116, 122, 131, 137, 142, 152, 158, 160, 162, 171, 185, 187, 196, 203, 208, 211], "ζ = 1/2": [85, 85, 89, 89, 93, 93, 103, 103, 118, 118, 134, 134, 155, 155, 156, 156, 164, 164, 187, 187, 203, 203, 206, 206]}, "(ζ, ζ, ζ)": {"ζ = 0": [0, 0, 0, 101, 103, 103, 115, 115, 115, 131, 131, 131, 150, 164, 164, 164, 170, 170, 176, 176, 176, 209, 209, 209], "ζ = 1/8*": [30, 33, 64, 100, 102, 105, 110, 110, 113, 122, 129, 134, 150, 158, 158, 170, 170, 171, 177, 180, 183, 207, 210, 211], "ζ = 1/4*": [59, 60, 93, 98, 99, 105, 107, 109, 119, 121, 128, 130, 147, 150, 152, 163, 164, 177, 178, 187, 191, 205, 210, 211], "ζ = 3/8*": [80, 81, 87, 90, 101, 102, 103, 105, 124, 126, 131, 136, 143, 144, 150, 152, 164, 176, 182, 187, 200, 204, 207, 208], "ζ = 1/2": [87, 87, 87, 87, 103, 103, 103, 103, 131, 131, 131, 131, 139, 139, 139, 139, 181, 181, 181, 181, 204, 204, 204, 204]}}, "density_of_states": {"bin_width_cm-1": 20, "percent_of_modes": [0, 1, 2, 5, 12, 16, 15, 14, 12, 12, 12]}, "mean_frequency_cm-1": 140, "mean_frequency_by_element_cm-1": {"Rh": 137, "Sn": 143}, "debye_temperature_of_the_mean_frequency_K": 269, "widest_gap_cm-1": 0, "zero_point_energy_meV_per_atom": 26.0, "vibrational_free_energy_meV_per_atom": {"50 K": 26, "100 K": 21, "200 K": 0, "298 K": -33, "600 K": -178, "1000 K": -429}, "vibrational_entropy_J_per_K_mol_atoms": {"50 K": 3.7, "100 K": 13.0, "200 K": 27.3, "298 K": 36.7, "600 K": 53.8, "1000 K": 66.4}, "isochoric_heat_capacity_J_per_K_mol_atoms": {"50 K": 8.5, "100 K": 17.8, "200 K": 22.8, "298 K": 23.9, "600 K": 24.7, "1000 K": 24.9}, "isochoric_specific_heat_at_298_K_J_per_g_K": 0.216, "mean_on_site_force_constant_N_per_m": {"Rh": 124, "Sn": 159}, "rms_displacement_along_one_axis_at_298_K_Å": {"Rh": 0.077, "Sn": 0.072}, "rms_displacement_along_one_axis_at_0_K_Å": {"Rh": 0.037, "Sn": 0.034}}, "ground_state": {"method": "r²SCAN", "program": "dft", "energy_above_hull_meV_per_atom": 27, "magnetic_order": "none"}, "notes_on_the_results": {"notes": ["The zone's boundary is listed only where a wave doubles the cell. The softest mode there has 56% of its kinetic energy on Sn and 44% on Rh, and moves the atoms mostly across the wavevector.", "The spectrum has no gap wider than 6 cm⁻¹.", "The remaining notes are on the crystal's structure and ground state.", "The crystal lies 27 meV per atom above another structure of this formula, one built by analogy with a form of RhGe, in space group Pnma."]}, "run_times": {"this_property": ["r²SCAN single point (8 atoms, 864 k-points): 21 s on 4 vCPUs (AMD EPYC).", "r²SCAN single point, 20 runs: from 20 s (8 atoms, 864 k-points) to 94 s (16 atoms, 432 k-points) on 16 vCPUs (AMD EPYC), summing to 17 min.", "phonopy, phonon spectrum and thermal properties from given force constants (8 atoms): 2 s on 4 vCPUs (AMD EPYC).", "phonopy, phonon density of states from given force constants (8 atoms): 2 s on 4 vCPUs (AMD EPYC).", "phonopy, phonon dispersion from given force constants (8 atoms): 2 s on 4 vCPUs (AMD EPYC).", "Together these used 4.6 vCPU-hours."]}}